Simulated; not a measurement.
{"formula": "NaLiMn2F6", "space_group": "R3", "property": "refractive index and optical absorption", "method": {"name": "r²SCAN+U by independent particles, moved to HSE06's gap, without excitons, local fields, phonons or spin–orbit coupling", "program": "dft", "known_error": "We have no test on magnets, and in our tests on 54 other crystals with direct gaps over 1.2 eV, it missed the refractive index measured below the gap by 3% on average."}, "notes": ["In a magnet one shift for all transitions is crude, and those within an ion's own shell, which colour many such crystals, are missing.", "The onsets share the error of HSE06's gap. We have no test on such salts of divalent manganese, and in our tests on ten ionic halides without moments, to which it gave 4 to 6 eV, HSE06 was 1.1 to 2.6 eV narrower than the measured band gap.", "The remaining notes are on the crystal's structure and ground state.", "In our tests on five chlorides and bromides, the gap in r²SCAN with a U was up to 1.5 eV too narrow. We have tested no fluoride, whose gap may be several eV too narrow.", "r²SCAN+U can choose the wrong magnetic order, or give one to a crystal that really has none."], "values": {"refractive_index_at_long_wavelengths": 1.45, "electronic_permittivity": 2.11, "refractive_index_at_589_nm": 1.46, "birefringence_at_long_wavelengths": 0.004, "birefringence_at_589_nm": 0.004, "abbe_number": 73, "onset_of_direct_absorption_at_1_per_μm_eV": 6.19, "onset_above_band_gap_eV": 0.92, "onset_of_direct_absorption_at_10_per_μm_eV": 6.93, "direct_absorption_at_589_nm_per_μm": 0, "efficiency_of_an_ideal_solar_cell_0.5_μm_thick_by_direct_absorption_percent": 0.0}, "structure": {"cell": {"a": 5.395, "c": 14.37}, "sites": [["Na", "3a", 0, 0, 0], ["Li", "3a", 0, 0, 0.4913], ["Mn", "3a", 0, 0, 0.2847], ["Mn", "3a", 0, 0, 0.7893], ["F", "9b", -0.0041, 0.3117, 0.8845], ["F", "9b", 0.0254, 0.7252, 0.3894]], "relaxed_in": "r²SCAN+U (U = 1.7 eV on Mn)", "starting_structure": "a calculated one from the Alexandria database"}, "ground_state": {"method": "r²SCAN+U", "program": "dft", "energy_above_hull_meV_per_atom": 22, "magnetic_order": "ferrimagnetic"}, "notes_on_the_results": {"notes": ["Every transition is moved up by 1.14 eV, which makes the least direct gap 5.36 eV, as in HSE06. The band gap in HSE06 is 5.28 eV, and without a phonon or the flip of a spin nothing is absorbed between the two.", "The transition across r²SCAN+U's least direct gap, at Γ, is weak: its Kane energy 2|p|²/m is 0.02 eV, as a mean over polarisations (0.03 across c and 0.00 along c). That is summed over the 2 transitions within about 0.03 eV of the lowest. The first transition at that point whose mean Kane energy is 1 eV or more lies 3.02 eV higher.", "Direct absorption that is under 1 per μm, but can still matter in a thick piece, begins at the least direct gap of 5.36 eV.", "Some polarisation reaches 1 per μm at 6.13 eV, and at 6.33 eV all of them do, a spread of 0.20 eV. By axis, it is first reached at 6.13 eV across c and 6.33 eV along c.", "Up to 12 eV, the mean ε₂, smoothed by 0.1 eV, has peaks of 0.49 at 7.0 eV, 0.61 at 8.2 eV, 1.8 at 10.5 eV and 1.9 at 11.2 eV.", "The remaining notes are on the crystal's structure and ground state.", "Its opposed Mn moments are equal, as in an antiferromagnet, and it counts as ferrimagnetic only because no symmetry relates their sites."]}, "run_times": {"this_property": ["HSE06 single point with band energies (10 atoms, 50 k-points, bands at 4 k-points, spin-polarised): 34 s on 16 vCPUs (Intel Xeon).", "r²SCAN+U single point with independent-particle optics (10 atoms, 7×7×7 k-mesh, 80 bands, k·p interpolation between the k-points, spin-polarised): 2.9 min on 4 vCPUs (Intel Xeon).", "r²SCAN+U single point with independent-particle optics (10 atoms, 7×7×7 k-mesh, 1 k-point for the optics, 27 empty bands, spin-polarised): 90 s on 4 vCPUs (Intel Xeon).", "Together these used 27 vCPU-minutes."]}}